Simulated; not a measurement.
{"series": "Responses to fields and strains: Al0.75Sc0.25N with 4 Zn on cation sites and 4 X on cation sites, in a cell of 48 formula units, stress-free", "what_changes": "the element X", "about": "These values are gathered from the members' own records, and the series may have further members that aren't given here. A pair of members is compared in the methods that have both. The methods disagree on it if two put it in opposite orders, each by more than any stated margin, and it's otherwise too close to tell if one is within that margin. Signs are counted likewise. A percentage is null where the mean size is within the margin. Agreement between methods doesn't show that they're right.", "quantities": [{"quantity": "the wurtzite phase's static permittivity along c", "methods_and_checks": ["DFT, for one domain at 0 K, from structures that the learned potential PET-MAD proposed. Each functional has its own relaxations. Against measurements, the static permittivity of stress-free cells in r²SCAN+rVV10 had errors of −35 to +15% (9 values) in AlN and its alloys."], "members": [{"member": "Ti", "r²SCAN+rVV10": 14.07, "r²SCAN": 14.08, "PBEsol": 15.24, "LDA": 15.05, "HSE06": 13.87}, {"member": "Zr", "r²SCAN+rVV10": 14.34, "r²SCAN": 14.33, "PBEsol": 15.59, "LDA": 15.4, "HSE06": 14.21}, {"member": "Hf", "r²SCAN+rVV10": 13.87, "r²SCAN": 13.85, "PBEsol": 15.02, "LDA": 14.85, "HSE06": 13.77}, {"member": "Si", "r²SCAN+rVV10": 12.7, "r²SCAN": 12.75, "PBEsol": 13.58, "LDA": 13.31, "HSE06": 12.58}], "agreement": {"margin": 0.05, "all methods": {"on_each_member's_sign": {"agree": 4, "disagree": 0}, "on_each_pair's_order": {"agree": 6, "disagree": 0}}, "r²SCAN against r²SCAN+rVV10": {"on_each_member's_sign": {"agree": 4, "disagree": 0}, "on_each_pair's_order": {"agree": 6, "disagree": 0}, "mean_difference": 0.0075, "mean_absolute_difference_as_percent_of_the_mean_size": 0.2, "mean_absolute_difference_in_changes_between_members_as_percent_of_their_mean_size": 4.5}, "PBEsol against r²SCAN+rVV10": {"on_each_member's_sign": {"agree": 4, "disagree": 0}, "on_each_pair's_order": {"agree": 6, "disagree": 0}, "mean_difference": 1.11, "mean_absolute_difference_as_percent_of_the_mean_size": 8.1, "mean_absolute_difference_in_changes_between_members_as_percent_of_their_mean_size": 22.1}, "LDA against r²SCAN+rVV10": {"on_each_member's_sign": {"agree": 4, "disagree": 0}, "on_each_pair's_order": {"agree": 6, "disagree": 0}, "mean_difference": 0.908, "mean_absolute_difference_as_percent_of_the_mean_size": 6.6, "mean_absolute_difference_in_changes_between_members_as_percent_of_their_mean_size": 26.4}, "HSE06 against r²SCAN+rVV10": {"on_each_member's_sign": {"agree": 4, "disagree": 0}, "on_each_pair's_order": {"agree": 6, "disagree": 0}, "mean_difference": -0.137, "mean_absolute_difference_as_percent_of_the_mean_size": 1.0, "mean_absolute_difference_in_changes_between_members_as_percent_of_their_mean_size": 6.1}}}, {"quantity": "the wurtzite phase's e33, in C/m²", "methods_and_checks": ["DFT, for one domain at 0 K, from structures that the learned potential PET-MAD proposed. Each functional has its own relaxations. Against measurements, the constants e of stress-free cells in r²SCAN+rVV10 had errors of −13 to +24% (14 values) in AlN and its alloys."], "members": [{"member": "Ti", "r²SCAN+rVV10": 2.4, "r²SCAN": 2.3, "PBEsol": 2.59, "LDA": 2.77, "HSE06": 2.39}, {"member": "Zr", "r²SCAN+rVV10": 2.6, "r²SCAN": 2.49, "PBEsol": 2.83, "LDA": 2.99, "HSE06": 2.62}, {"member": "Hf", "r²SCAN+rVV10": 2.57, "r²SCAN": 2.46, "PBEsol": 2.77, "LDA": 2.94, "HSE06": 2.59}, {"member": "Si", "r²SCAN+rVV10": 2.13, "r²SCAN": 2.05, "PBEsol": 2.24, "LDA": 2.36, "HSE06": 2.13}], "agreement": {"margin": 0.015, "all methods": {"on_each_member's_sign": {"agree": 4, "disagree": 0}, "on_each_pair's_order": {"agree": 6, "disagree": 0}}, "r²SCAN against r²SCAN+rVV10": {"on_each_member's_sign": {"agree": 4, "disagree": 0}, "on_each_pair's_order": {"agree": 6, "disagree": 0}, "mean_difference": -0.1, "mean_absolute_difference_as_percent_of_the_mean_size": 4.1, "mean_absolute_difference_in_changes_between_members_as_percent_of_their_mean_size": 6.3}, "PBEsol against r²SCAN+rVV10": {"on_each_member's_sign": {"agree": 4, "disagree": 0}, "on_each_pair's_order": {"agree": 6, "disagree": 0}, "mean_difference": 0.183, "mean_absolute_difference_as_percent_of_the_mean_size": 7.5, "mean_absolute_difference_in_changes_between_members_as_percent_of_their_mean_size": 23.4}, "LDA against r²SCAN+rVV10": {"on_each_member's_sign": {"agree": 4, "disagree": 0}, "on_each_pair's_order": {"agree": 6, "disagree": 0}, "mean_difference": 0.34, "mean_absolute_difference_as_percent_of_the_mean_size": 14.0, "mean_absolute_difference_in_changes_between_members_as_percent_of_their_mean_size": 30.4}, "HSE06 against r²SCAN+rVV10": {"on_each_member's_sign": {"agree": 4, "disagree": 0}, "on_each_pair's_order": {"agree": 6, "disagree": 0}, "mean_difference": 0.0075, "mean_absolute_difference_as_percent_of_the_mean_size": 0.5, "mean_absolute_difference_in_changes_between_members_as_percent_of_their_mean_size": 7.0}}}, {"quantity": "the wurtzite phase's d33 with its plane clamped, in pm/V", "methods_and_checks": ["DFT, for one domain at 0 K, from structures that the learned potential PET-MAD proposed. Each functional has its own relaxations. Against measurements, the constants d of stress-free cells in r²SCAN+rVV10 had errors of −22 to +28% (9 values) in AlN and its alloys."], "members": [{"member": "Ti", "r²SCAN+rVV10": 11.0, "r²SCAN": 10.39, "PBEsol": 13.41, "LDA": 14.11, "HSE06": 10.96}, {"member": "Zr", "r²SCAN+rVV10": 12.61, "r²SCAN": 11.91, "PBEsol": 15.66, "LDA": 16.25, "HSE06": 12.91}, {"member": "Hf", "r²SCAN+rVV10": 12.41, "r²SCAN": 11.71, "PBEsol": 15.17, "LDA": 15.8, "HSE06": 12.7}, {"member": "Si", "r²SCAN+rVV10": 8.32, "r²SCAN": 7.98, "PBEsol": 9.65, "LDA": 9.83, "HSE06": 8.41}], "agreement": {"margin": 0.05, "all methods": {"on_each_member's_sign": {"agree": 4, "disagree": 0}, "on_each_pair's_order": {"agree": 6, "disagree": 0}}, "r²SCAN against r²SCAN+rVV10": {"on_each_member's_sign": {"agree": 4, "disagree": 0}, "on_each_pair's_order": {"agree": 6, "disagree": 0}, "mean_difference": -0.587, "mean_absolute_difference_as_percent_of_the_mean_size": 5.3, "mean_absolute_difference_in_changes_between_members_as_percent_of_their_mean_size": 8.2}, "PBEsol against r²SCAN+rVV10": {"on_each_member's_sign": {"agree": 4, "disagree": 0}, "on_each_pair's_order": {"agree": 6, "disagree": 0}, "mean_difference": 2.39, "mean_absolute_difference_as_percent_of_the_mean_size": 21.5, "mean_absolute_difference_in_changes_between_members_as_percent_of_their_mean_size": 38.6}, "LDA against r²SCAN+rVV10": {"on_each_member's_sign": {"agree": 4, "disagree": 0}, "on_each_pair's_order": {"agree": 6, "disagree": 0}, "mean_difference": 2.91, "mean_absolute_difference_as_percent_of_the_mean_size": 26.3, "mean_absolute_difference_in_changes_between_members_as_percent_of_their_mean_size": 46.7}, "HSE06 against r²SCAN+rVV10": {"on_each_member's_sign": {"agree": 4, "disagree": 0}, "on_each_pair's_order": {"agree": 6, "disagree": 0}, "mean_difference": 0.16, "mean_absolute_difference_as_percent_of_the_mean_size": 1.6, "mean_absolute_difference_in_changes_between_members_as_percent_of_their_mean_size": 8.5}}}, {"quantity": "the wurtzite phase's thickness coupling kt², in %", "methods_and_checks": ["DFT, for one domain at 0 K, from structures that the learned potential PET-MAD proposed. Each functional has its own relaxations. Against measurements, the coupling of stress-free cells in r²SCAN+rVV10 had errors of −4 to +94% (7 values) in AlN and its alloys."], "members": [{"member": "Ti", "r²SCAN+rVV10": 17.5, "r²SCAN": 16.1, "PBEsol": 20.5, "LDA": 22.7, "HSE06": 17.6}, {"member": "Zr", "r²SCAN+rVV10": 20.5, "r²SCAN": 19.0, "PBEsol": 24.3, "LDA": 26.3, "HSE06": 21.2}, {"member": "Hf", "r²SCAN+rVV10": 20.6, "r²SCAN": 19.0, "PBEsol": 24.0, "LDA": 26.1, "HSE06": 21.3}, {"member": "Si", "r²SCAN+rVV10": 13.6, "r²SCAN": 12.6, "PBEsol": 15.3, "LDA": 16.5, "HSE06": 13.9}], "agreement": {"margin": 0.15, "all methods": {"on_each_member's_sign": {"agree": 4, "disagree": 0}, "on_each_pair's_order": {"agree": 5, "disagree": 0, "too_close_to_tell": 1}}, "r²SCAN against r²SCAN+rVV10": {"on_each_member's_sign": {"agree": 4, "disagree": 0}, "on_each_pair's_order": {"agree": 5, "disagree": 0, "too_close_to_tell": 1}, "mean_difference": -1.38, "mean_absolute_difference_as_percent_of_the_mean_size": 7.6, "mean_absolute_difference_in_changes_between_members_as_percent_of_their_mean_size": 7.9}, "PBEsol against r²SCAN+rVV10": {"on_each_member's_sign": {"agree": 4, "disagree": 0}, "on_each_pair's_order": {"agree": 5, "disagree": 0, "too_close_to_tell": 1}, "mean_difference": 2.98, "mean_absolute_difference_as_percent_of_the_mean_size": 16.5, "mean_absolute_difference_in_changes_between_members_as_percent_of_their_mean_size": 27.9}, "LDA against r²SCAN+rVV10": {"on_each_member's_sign": {"agree": 4, "disagree": 0}, "on_each_pair's_order": {"agree": 5, "disagree": 0, "too_close_to_tell": 1}, "mean_difference": 4.85, "mean_absolute_difference_as_percent_of_the_mean_size": 26.9, "mean_absolute_difference_in_changes_between_members_as_percent_of_their_mean_size": 37.5}, "HSE06 against r²SCAN+rVV10": {"on_each_member's_sign": {"agree": 4, "disagree": 0}, "on_each_pair's_order": {"agree": 5, "disagree": 0, "too_close_to_tell": 1}, "mean_difference": 0.45, "mean_absolute_difference_as_percent_of_the_mean_size": 2.5, "mean_absolute_difference_in_changes_between_members_as_percent_of_their_mean_size": 9.2}}}, {"quantity": "the wurtzite phase's C33, in GPa", "methods_and_checks": ["DFT, for one domain at 0 K, from structures that the learned potential PET-MAD proposed. Each functional has its own relaxations. Against measurements, the stiffness of stress-free cells in r²SCAN+rVV10 had errors of −16 to +14% (19 values) in AlN and its alloys."], "members": [{"member": "Ti", "r²SCAN+rVV10": 219.0, "r²SCAN": 222.0, "PBEsol": 193.0, "LDA": 196.0, "HSE06": 218.0}, {"member": "Zr", "r²SCAN+rVV10": 206.0, "r²SCAN": 209.0, "PBEsol": 181.0, "LDA": 184.0, "HSE06": 203.0}, {"member": "Hf", "r²SCAN+rVV10": 207.0, "r²SCAN": 210.0, "PBEsol": 183.0, "LDA": 186.0, "HSE06": 204.0}, {"member": "Si", "r²SCAN+rVV10": 256.0, "r²SCAN": 257.0, "PBEsol": 233.0, "LDA": 240.0, "HSE06": 253.0}], "agreement": {"margin": 1.5, "all methods": {"on_each_member's_sign": {"agree": 4, "disagree": 0}, "on_each_pair's_order": {"agree": 5, "disagree": 0, "too_close_to_tell": 1}}, "r²SCAN against r²SCAN+rVV10": {"on_each_member's_sign": {"agree": 4, "disagree": 0}, "on_each_pair's_order": {"agree": 5, "disagree": 0, "too_close_to_tell": 1}, "mean_difference": 2.5, "mean_absolute_difference_as_percent_of_the_mean_size": 1.1, "mean_absolute_difference_in_changes_between_members_as_percent_of_their_mean_size": 3.7}, "PBEsol against r²SCAN+rVV10": {"on_each_member's_sign": {"agree": 4, "disagree": 0}, "on_each_pair's_order": {"agree": 5, "disagree": 0, "too_close_to_tell": 1}, "mean_difference": -24.5, "mean_absolute_difference_as_percent_of_the_mean_size": 11.0, "mean_absolute_difference_in_changes_between_members_as_percent_of_their_mean_size": 6.2}, "LDA against r²SCAN+rVV10": {"on_each_member's_sign": {"agree": 4, "disagree": 0}, "on_each_pair's_order": {"agree": 5, "disagree": 0, "too_close_to_tell": 1}, "mean_difference": -20.5, "mean_absolute_difference_as_percent_of_the_mean_size": 9.2, "mean_absolute_difference_in_changes_between_members_as_percent_of_their_mean_size": 13.6}, "HSE06 against r²SCAN+rVV10": {"on_each_member's_sign": {"agree": 4, "disagree": 0}, "on_each_pair's_order": {"agree": 5, "disagree": 0, "too_close_to_tell": 1}, "mean_difference": -2.5, "mean_absolute_difference_as_percent_of_the_mean_size": 1.1, "mean_absolute_difference_in_changes_between_members_as_percent_of_their_mean_size": 3.7}}}]}